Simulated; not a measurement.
{"formula": "(NO2)SbF6", "space_group": "Cmmm", "property": "refractive index and optical absorption", "method": {"name": "r²SCAN+rVV10 by independent particles, moved to HSE06's gap, without excitons, local fields, phonons or spin–orbit coupling", "program": "dft", "known_error": "In our tests on three crystals of molecules or rare-gas atoms the refractive index was 6 to 9% too high, partly because their relaxed cells are denser than the measured ones."}, "notes": ["If p, d or f levels of Sb form a band edge, spin–orbit coupling mixes them, which can brighten a weak or forbidden transition, though not one that parity forbids.", "The onsets rest on HSE06's gap, which is too narrow in such crystals, and leave out excitons, which lower a real edge and so take back much of that error, or reverse it. In our two tests, that gap lay 0.3 and 0.4 eV above the measured edge of absorption.", "Coordinates of k are in the reciprocal axes of the conventional cell.", "The remaining notes are on the crystal's structure and ground state.", "In a crystal of molecules, the gap in r²SCAN+rVV10 was typically 35 to 45% narrower than by G₀W₀ in our tests."], "values": {"refractive_index_at_long_wavelengths": 1.5, "electronic_permittivity": 2.25, "refractive_index_at_589_nm": 1.51, "refractive_index_at_589_nm_by_polarisation": {"along a": 1.42, "along b": 1.67, "along c": 1.43}, "birefringence_at_long_wavelengths": 0.242, "birefringence_at_589_nm": 0.254, "abbe_number": 66, "onset_of_direct_absorption_at_1_per_μm_eV": 6.29, "onset_above_band_gap_eV": 0.2, "onset_of_direct_absorption_at_10_per_μm_eV": 6.38, "direct_absorption_at_589_nm_per_μm": 0, "efficiency_of_an_ideal_solar_cell_0.5_μm_thick_by_direct_absorption_percent": 0.0}, "structure": {"cell": {"a": 6.795, "b": 6.857, "c": 5.547}, "sites": [["Sb", "2a", 0, 0, 0], ["N", "2c", 0.5, 0, 0.5], ["O", "4j", 0, 0.3375, 0.5], ["F", "4i", 0, 0.2749, 0], ["F", "8o", 0.1938, 0, 0.2462]], "relaxed_in": "r²SCAN+rVV10", "starting_structure": "a calculated one from the Materials Project"}, "ground_state": {"method": "r²SCAN+rVV10", "program": "dft", "energy_above_hull_meV_per_atom": 0, "magnetic_order": "none"}, "notes_on_the_results": {"notes": ["Every transition is moved up by 1.79 eV, which makes the least direct gap 6.16 eV, as in HSE06. The band gap in HSE06 is 6.08 eV, and without phonons nothing is absorbed between the two.", "The transition across r²SCAN+rVV10's least direct gap, at the zone-boundary point k = (0, 1, 0), is forbidden or nearly so: its Kane energy 2|p|²/m is under 0.01 eV. No transition at that point up to 3.0 eV higher has a mean Kane energy of 1 eV.", "The polarisations' onsets lie close together: their spread, from where one reaches 1 per μm to where all do, is 0.06 eV.", "Up to 13 eV, the mean ε₂, smoothed by 0.1 eV, has peaks of 0.59 at 7.0 eV, 0.51 at 7.8 eV, 7.6 at 9.9 eV and 2.3 at 12.3 eV."]}, "run_times": {"this_property": ["HSE06 single point with band energies (10 atoms, 48 k-points, bands at 5 k-points): 11 s on 16 vCPUs (AMD EPYC).", "r²SCAN+rVV10 single point with independent-particle optics (10 atoms, 128 k-points, 67 bands, k·p interpolation between the k-points): 30 s on 4 vCPUs (AMD EPYC).", "r²SCAN+rVV10 single point with independent-particle optics (10 atoms, 128 k-points, 1 k-point for the optics, 18 empty bands): 15 s on 4 vCPUs (AMD EPYC).", "Together these used 5.9 vCPU-minutes."]}}